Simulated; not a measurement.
{"formula": "Mg(ClO3)2·2H2O", "space_group": "P2_1/c", "property": "Seebeck coefficient against doping and temperature", "of": {"carriers": "holes"}, "method": {"name": "Boltzmann equation at a constant relaxation time, on r²SCAN's bands with spin–orbit coupling and without rVV10", "program": "The DFT code and BoltzTraP2 26.3.1", "known_error": "In our only tests with gaps over 1 eV in r²SCAN, on three oxides and TiCoSb, whose gaps reach 2.2 eV, it fell short of all 14 measured coefficients, typically by a third. Our checks add no k-points between the lines that a note describes, so a value can occasionally be off by several times what they show, above all where many bands cross near an edge, as in a supercell."}, "notes": ["Each mass is that of one parabolic band with as many holes and the same conductivity or Seebeck coefficient.", "The values without an axis are for grains of all orientations side by side. In so low a symmetry the axes are the conductivity's principal ones, which are found anew at each doping and temperature.", "While one sign of carrier conducts, the coefficient depends on how the relaxation time changes with energy, and not on its length. The second set of values has scattering in proportion to the density of states, which in doped crystals missed measurements by more, nearly always falling short, and sometimes had the wrong sign.", "Doping only moves the Fermi level in the static crystal's bands, which is crude at 10²¹ per cm³. Phonon drag and polarons are left out, and whether the crystal can be so doped or so heated isn't calculated.", "The remaining notes are on the crystal's structure and ground state.", "The gap in r²SCAN+rVV10 is typically 20 to 30% too narrow, by our tests."], "caution": "Some of these results are doubtful; see the notes after them.", "values": {"net_doping_per_cm3": [1e+18, 1e+19, 1e+20, 1e+21], "seebeck_coefficient_microvolt_per_K": {"300 K": [674, 476, 287, 143], "600 K": [797, 598, 402, 215], "900 K": [837, 639, 441, 244]}, "seebeck_coefficient_with_scattering_by_density_of_states_microvolt_per_K": {"300 K": [581, 384, 192, 49], "600 K": [700, 502, 306, 128], "900 K": [766, 568, 371, 181]}, "seebeck_coefficient_by_axis_microvolt_per_K": {"best conducting": {"300 K": [679, 482, 292, 148], "600 K": [803, 605, 408, 220], "900 K": [841, 643, 445, 248]}, "second": {"300 K": [679, 482, 293, 156], "600 K": [809, 611, 414, 227], "900 K": [846, 648, 450, 253]}, "third": {"300 K": [658, 461, 269, 113], "600 K": [761, 563, 366, 177], "900 K": [807, 608, 410, 215]}}, "conductivity_over_relaxation_time_1e18_per_ohm_m_s": {"300 K": [0.0075, 0.075, 0.73, 6.2], "600 K": [0.0054, 0.054, 0.53, 4.9], "900 K": [0.004, 0.04, 0.4, 3.8]}, "conductivity_over_relaxation_time_by_axis_1e18_per_ohm_m_s": {"best conducting": {"300 K": [0.0099, 0.099, 0.97, 8.6], "600 K": [0.0075, 0.075, 0.74, 7.0], "900 K": [0.0058, 0.058, 0.58, 5.5]}, "second": {"300 K": [0.0068, 0.068, 0.66, 5.9], "600 K": [0.0054, 0.053, 0.53, 5.0], "900 K": [0.0042, 0.042, 0.42, 4.0]}, "third": {"300 K": [0.0057, 0.057, 0.55, 4.2], "600 K": [0.0033, 0.033, 0.32, 2.7], "900 K": [0.0021, 0.021, 0.21, 1.9]}}, "fermi_level_below_the_valence_band_top_eV": {"300 K": [-0.13, -0.07, -0.01, 0.07], "600 K": [-0.34, -0.22, -0.1, 0.03], "900 K": [-0.58, -0.4, -0.22, -0.04]}, "conductivity_mass_in_electron_masses": {"300 K": [3.8, 3.8, 3.9, 4.5], "600 K": [5.2, 5.2, 5.3, 5.7], "900 K": [7.0, 7.0, 7.0, 7.4]}, "seebeck_mass_in_electron_masses": {"300 K": [4.0, 4.1, 4.2, 5.7], "600 K": [5.2, 5.2, 5.3, 5.4], "900 K": [4.8, 4.8, 4.8, 4.7]}, "highest_power_factor_over_relaxation_time_1e10_W_per_m_K2_s": {"300 K": 13, "600 K": 23, "900 K": 23}, "doping_at_that_power_factor_per_cm3": {"300 K": 1e+21, "600 K": 1e+21, "900 K": 1e+21}, "seebeck_coefficient_at_that_power_factor_microvolt_per_K": {"300 K": 143, "600 K": 215, "900 K": 244}, "gap_of_these_bands_eV": 5.96}, "structure": {"cell": {"a": 6.223, "b": 5.328, "c": 9.78, "beta": 97.26}, "sites": [["Mg", "2a", 0, 0, 0], ["H", "4e", 0.2686, 0.1455, 0.4174], ["H", "4e", 0.3868, 0.2381, 0.0507], ["Cl", "4e", 0.2444, 0.6683, 0.2579], ["O", "4e", 0.0351, 0.6971, 0.3188], ["O", "4e", 0.1978, 0.7602, 0.6099], ["O", "4e", 0.269, 0.2078, 0.9767], ["O", "4e", 0.3939, 0.6384, 0.827]], "relaxed_in": "r²SCAN+rVV10", "starting_structure": "a calculated one from the Materials Project"}, "ground_state": {"method": "r²SCAN+rVV10", "program": "dft", "energy_above_hull_meV_per_atom": 56, "magnetic_order": "none"}, "notes_on_the_results": {"notes": ["The bands have a gap of 5.96 eV, against a gap of 5.96 eV without spin–orbit coupling.", "Within 0.3 eV of their top, the valence bands have maxima at the zone-boundary point k = (0.5, 0, 0) (one valley), at a point near k = (0.48, 0, −0.31) (2 valleys, 0.14 eV lower), at the zone-boundary point k = (0, 0.5, 0) (one valley, 0.15 eV lower), at the zone-boundary point k = (0.5, 0, −0.5) (one valley, 0.17 eV lower) and further off at other points. Here k is in the reciprocal axes of the conventional cell. Valleys with a barrier of under 15 meV between them count as one. Where two bands cross, the interpolation can make the crossing look like a valley.", "The sums count the calculated bands' states within 1.2 eV of the band edges, with BoltzTraP2's limit on the Fermi function's argument (fd._FD_XMAX) set to 60. For the second set, our script finds the mean squared velocity at each energy in bins of 0.005 meV, on up to eight randomly shifted k-meshes.", "BoltzTraP2 interpolated the bands from 485 k-points that symmetry leaves distinct, and misses further points near the edges by about 2 meV. The crystal's lattice planes lie up to 9.7 Å apart, so each k-point near a band edge was put on a line of 12 across the zone, at right angles to those planes. As a check, the sums were repeated with lines of half as many, and with a Fourier series that is smoother from one line to the next, each time with other random shifts. That changes the given tables of Seebeck coefficients and conductivities by 3% or less, with a coefficient's size taken as at least 86 μV/K and at most 500.", "The highest power factor is sought among the dopings of 10¹⁷ to 10²¹ per cm³ that give the coefficient the carriers' own sign, and leave the Fermi level within 0.5 eV of the gap. At 300, 600 and 900 K it is still rising at one of those limits."]}, "run_times": {"this_property": ["r²SCAN single point (30 atoms, 36 k-points): 16 s on 4 vCPUs (AMD EPYC).", "r²SCAN single point (30 atoms, 120 k-points): 11 s on 16 vCPUs (AMD EPYC).", "r²SCAN single point with band energies, 4 runs (30 atoms, 36 k-points): from 8 s (bands at 30 k-points) to 15 s (bands at 53 k-points) on 16 vCPUs (AMD EPYC), summing to 43 s.", "r²SCAN+SOC single point with band energies, 3 runs (30 atoms, 36 k-points): from 14 s (bands at 39 k-points) to 50 s (bands at 163 k-points) on 16 vCPUs, summing to 95 s.", "r²SCAN+SOC single point with band energies, 2 runs (30 atoms, 36 k-points, bands at 158 k-points): 55 s to 2.9 min each on 16 vCPUs (Intel Xeon).", "BoltzTraP2, band interpolation and Boltzmann transport, 3 runs (30 atoms, 18 bands): from 32 s (257 irreducible k-points) to 33 s (485 irreducible k-points) on 4 vCPUs (Intel Xeon), summing to 98 s.", "BoltzTraP2, band interpolation and search for valleys (30 atoms, 18 bands, 175 irreducible k-points): 3 s on 4 vCPUs (AMD EPYC).", "Together these used 1.8 vCPU-hours."]}}